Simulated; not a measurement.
{"formula": "Ba4Cu3Ge20", "space_group": "Pm-3n", "property": "sound speeds, the Debye temperature, and rough estimates of the thermal conductivity", "method": {"name": "Christoffel's equation for sound, starting from the crystal as relaxed in revPBE", "program": "dft", "run_in": "revPBE", "by_quantity": ["Debye temperature, longitudinal speed of sound, transverse speed of sound: revPBE, from the elastic constants"], "in_general": "The elastic constants, from strained cells in the ground state's own method, give the speeds and the Debye temperature. Cahill's model gives the conductivity of a glass, and Slack's formula a rough one for the crystal, with no scattering calculated and the anharmonicity guessed from Poisson's ratio. In our test on 51 measured crystals, with r²SCAN's elastic constants, Slack's was typically off by a factor of 2.6, either way. The ground state's own program gives the stresses. Our own scripts fit the elastic constants to them, and apply the published formulas."}, "caution": "Some of these results are doubtful; see the notes after them.", "values": {"longitudinal_sound_speed_of_a_polycrystal_in_km/s": 3.85, "shear_sound_speed_of_a_polycrystal_in_km/s": 2.05, "Debye_mean_of_the_sound_speeds_in_km/s": 2.28, "highest_sound_speed_in_any_direction_in_km/s": 3.99, "lowest_sound_speed_in_any_direction_in_km/s": 1.79, "acoustic_impedance_of_a_polycrystal_in_MRayl": 21.7, "Debye_temperature_from_the_elastic_constants_in_K": 236, "least_lattice_thermal_conductivity_at_300_K_by_Cahill's_model_in_W/(m_K)": 0.51, "lattice_thermal_conductivity_at_300_K_by_Slack's_formula_in_W/(m_K)": null}, "structure": {"cell": {"a": 10.891}, "sites": [["Ba", "2a", 0, 0, 0], ["Ba", "6c", 0.25, 0, 0.5], ["Cu", "6d", 0.25, 0.5, 0], ["Ge", "16i", 0.1829, 0.1829, 0.1829], ["Ge", "24k", 0, 0.1192, 0.3168]], "relaxed_in": "revPBE", "starting_structure": "a measured one from the Crystallography Open Database"}, "notes_on_the_results": {"notes": ["Sound, from the elastic constants by the DFT code's revPBE: in a polycrystal 3.85 km/s lengthwise and 2.05 in shear, from a bulk modulus of 52.0 GPa, a shear modulus of 23.6 GPa and a density of 5.64 g/cm³. Its acoustic impedance is 21.7 MRayl.", "The three waves' speeds in km/s are 3.67, 2.24 and 2.24 along a. Over all directions they range from 1.79 to 3.99.", "Debye temperature: 236 K, from a mean speed of 2.28 km/s, which is over the single crystal's directions and weights the slowest waves most.", "Cahill's model gives 0.51 W/(m K) at 300 K for the conductivity that its lattice would have as a glass, which is roughly the least that it could have.", "In revPBE it is a metal, whose electrons carry and scatter heat, so Slack's estimate is left out.", "A strain moves atoms by up to 0.14 Å, so a constant may depend on the strain's size."]}, "run_times": {"this_calculation": ["revPBE relaxation in a fixed cell for the elastic constants, 2 runs (54 atoms, 7×7×7 k-mesh): 14 min (7 steps) and 27 min (9 steps) on 32 vCPUs.", "revPBE relaxation in a fixed cell for the elastic constants, 5 runs (54 atoms, 7×7×7 k-mesh): from 1.8 min (2 steps) to 96 min (6 steps) on 16 vCPUs, summing to 2.9 h.", "revPBE single point for the elastic constants (54 atoms, 7×7×7 k-mesh): 56 s on 16 vCPUs (AMD EPYC).", "Together these used 68 vCPU-hours."]}}